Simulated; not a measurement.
{"formula": "TiGaAl", "space_group": "I4_1/amd", "property": "optical response and colour of a metal", "method": {"name": "r²SCAN", "program": "dft", "known_error": "In our tests on 21 metals, its reflectance near 633 nm missed the measured one by 4 percentage points in the median, but by 19 to 28 in copper, TiN and AuAl₂, and in an earlier test by 38 in VN."}, "notes": ["The spectrum is that of independent particles, without local fields or spin–orbit coupling. The free electrons' damping isn't calculated, but taken as 0.1 eV. The transitions between bands are smeared by 0.1 eV, and their lifetimes, which would smooth peaks and dips, are left out.", "A reflectance is a flat surface's at normal incidence, and the colour is that of its mirror reflection in daylight. They and ε are means over polarisations. The film is free-standing and has that mean ε, and the sunlight is AM1.5G. The sphere is far smaller than the wavelength, and a value for a range is a mean over photon energy.", "The lowest plasmon is taken as the first energy at which ε₁ rises through zero with an ε₂ under 2, or under 5 if that zero is sharp. The strongest peak of energy loss can lie far higher. Over 8 eV ε₁ often grazes zero, so the plasmon can be many eV wide, and another zero could have counted. Its energy hasn't been tested against measurement."], "structure": {"origin_choice": 2, "cell": {"a": 3.938, "c": 24.096}, "sites": [["Ti", "8e", 0, 0.25, 0.2984], ["Ga", "8e", 0, 0.25, 0.1247], ["Al", "8e", 0, 0.25, 0.7874]], "relaxed_in": "r²SCAN", "starting_structure": "a calculated one from the Open Quantum Materials Database"}, "values": {"unscreened_plasma_energy_of_free_electrons_eV": 3.48, "least_unscreened_plasma_energy_over_polarisations_eV": 2.78, "polarisation_of_plasmon_and_onset": "across c", "lowest_plasmon_eV": 16.18, "interband_onset_eV": null, "reflectance_percent": {"450 nm": 46, "550 nm": 54, "633 nm": 54, "650 nm": 54}, "permittivity_at_633_nm": {"ε1": 0.73, "ε2": 21}, "interband_ε2": {"0.5 eV": 63, "0.75 eV": 44, "1 eV": 37, "1.25 eV": 33, "1.5 eV": 26, "2 eV": 20, "3 eV": 12, "5 eV": 19}, "colour_CIELAB": {"L*": 78, "a*": -2, "b*": 7, "C*": 8}, "sunlight_absorbed_by_an_opaque_piece_percent": 43, "daylight_through_a_10_nm_film_percent": 24, "width_of_hyperbolic_range_eV": 0.0, "absorption_of_a_small_sphere_in_water_um2_per_um3": {"400 to 700 nm": 15, "700 to 1350 nm": 5.0}, "mean_interband_ε2_from_800_to_2500_nm": 39}, "ground_state": {"method": "r²SCAN", "program": "dft", "energy_above_hull_meV_per_atom": 0, "magnetic_order": "none"}, "notes_on_the_results": {"notes": ["The free electrons' plasma energy is 3.48 eV (3.8 across c and 2.8 along c). The plasmon is given for light polarised across c, where the crystal conducts best. That polarisation's ε₁ first rises through zero at 0.93 eV, but with an ε₂ of 28 that is too damped to count as a plasmon. The lowest zero that is sharp, or has little loss, is the plasmon at 16.18 eV.", "Up to 8 eV, the mean ε₂ of the transitions between bands has a local peak of 19 at 5.1 eV. For light polarised across c, the ε₂ of the transitions between bands is already over 1 at 0.3 eV, the lowest energy that is looked at, so no onset is given. A clear window, in which it stays under 1 just above the plasmon, is looked for only where the plasmon lies under 5 eV.", "At 633 nm, by axis, ε is 4.0 + 21i across c and −5.7 + 21i along c. Depending on the polarisation, it reflects 51% across c and 60% along c, a contrast of 9 points.", "The absorption of a small sphere of it in water has no strong, clear peak between 0.5 and 5 eV. The sphere's plasmon needs ε₁ near −3.5 and a small ε₂.", "From 1.33 eV to 2.70 eV, ε₁ is negative for one polarisation and positive for another, and that is the widest of several such stretches. But to count as hyperbolic it has to be larger in size than ε₂ in both, and no such range is 0.05 eV wide. Within that stretch it comes nearest at 1.84 eV, where ε is 4.6 + 20i across c and −6.7 + 23i along c."]}, "run_times": {"this_property": ["r²SCAN single point with independent-particle optics (12 atoms, 324 k-points, 77 empty bands, k·p interpolation between the k-points): 17 min on 4 vCPUs (AMD EPYC)."]}}